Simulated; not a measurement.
{"formula": "C36H30As2N2O4Pd", "space_group": "P-1", "property": "Bader charges", "method": {"name": "r²SCAN+rVV10, with Bader's analysis of the density", "program": "our DFT code", "known_error": "In our tests on over 100 crystals, our DFT code's and VASP's mean charges of an element differed by 0.01 e in the median, and by about 0.3 e at most, in perchlorates, where our DFT code's match a calculation with all the electrons."}, "notes": ["Sites are numbered by element in the order of the structure's list, and are given only where an element's atoms differ by 0.05 e or more.", "A Bader charge is not an oxidation state: in a salt it's usually smaller, and in an alloy it also counts how the atoms share the space.", "Our own script averages the atoms' charges, and gives any maximum of the density on a bond between two like atoms of a non-metal or metalloid to those atoms.", "The remaining notes are on the crystal's structure and ground state.", "In a crystal of molecules, the gap in r²SCAN+rVV10 was typically 35 to 45% narrower than by G₀W₀ in our tests."], "values": {"mean_charges_e": {"N": 0.47, "H": 0.07, "Pd": 0.38, "C": -0.09, "As": 1.04, "O": -0.55}, "charges_of_unlike_sites_e": {"C1": -0.03, "C2": -0.03, "C3": -0.38, "C4": -0.05, "C5": -0.38, "C6": -0.37, "C7": -0.05, "C8": -0.03, "C9": -0.04, "C10": -0.03, "C11": -0.03, "C12": -0.03, "C13": -0.03, "C14": -0.03, "C15": -0.04, "C16": -0.03, "C17": -0.04, "C18": -0.04}, "mean_basin_volumes_Å3": {"N": 7.2, "H": 6.5, "Pd": 23.0, "C": 11.6, "As": 15.7, "O": 17.6}}, "structure": {"cell": {"a": 9.475, "b": 9.909, "c": 10.051, "alpha": 112.36, "beta": 90.4, "gamma": 115.2}, "sites": [["N", "2i", 0.2083, 0.145, 0.9639], ["H", "2i", 0.0404, 0.2848, 0.7928], ["H", "2i", 0.0514, 0.0234, 0.3361], ["H", "2i", 0.1192, 0.5341, 0.752], ["H", "2i", 0.0903, 0.767, 0.5056], ["H", "2i", 0.2016, 0.0692, 0.5659], ["H", "2i", 0.2191, 0.8415, 0.1403], ["H", "2i", 0.2936, 0.5447, 0.4579], ["H", "2i", 0.295, 0.8468, 0.9285], ["H", "2i", 0.3179, 0.458, 0.1422], ["H", "2i", 0.3536, 0.8428, 0.4383], ["H", "2i", 0.396, 0.3492, 0.739], ["H", "2i", 0.3993, 0.7123, 0.1077], ["H", "2i", 0.4478, 0.5872, 0.6822], ["H", "2i", 0.4121, 0.0806, 0.3852], ["H", "2i", 0.4437, 0.0843, 0.1418], ["Pd", "1a", 0, 0, 0], ["C", "2i", 0.006, 0.4816, 0.7833], ["C", "2i", 0.0392, 0.6605, 0.195], ["C", "2i", 0.0942, 0.4455, 0.1981], ["C", "2i", 0.1382, 0.1468, 0.4123], ["C", "2i", 0.1628, 0.2818, 0.3839], ["C", "2i", 0.1756, 0.8031, 0.7218], ["C", "2i", 0.1847, 0.7301, 0.1562], ["C", "2i", 0.1923, 0.8017, 0.5839], ["C", "2i", 0.222, 0.1724, 0.5409], ["C", "2i", 0.2399, 0.5149, 0.158], ["C", "2i", 0.2738, 0.4402, 0.4804], ["C", "2i", 0.2855, 0.658, 0.138], ["C", "2i", 0.3075, 0.8465, 0.8213], ["C", "2i", 0.3328, 0.331, 0.6384], ["C", "2i", 0.3413, 0.8453, 0.5462], ["C", "2i", 0.36, 0.4641, 0.6074], ["C", "2i", 0.4555, 0.8879, 0.7825], ["C", "2i", 0.4725, 0.8883, 0.6453], ["As", "2i", 0.0249, 0.2392, 0.2149], ["O", "2i", 0.2074, 0.1765, 0.8569], ["O", "2i", 0.3332, 0.2026, 0.0511]], "relaxed_in": "r²SCAN+rVV10", "starting_structure": "a measured one from the Crystallography Open Database"}, "ground_state": {"method": "r²SCAN+rVV10", "program": "our DFT code", "energy_above_hull_meV_per_atom": 294, "magnetic_order": "none"}, "notes_on_the_results": {"notes": ["The basins leave out 3% of the cell, where the density is under 0.001 electrons per bohr³."]}, "run_times": {"this_property": ["Our DFT code, r²SCAN+rVV10 single point with Bader charges (75 atoms, 60 k-points): 2.6 min on 16 vCPUs (Intel Xeon)."]}}